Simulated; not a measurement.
{"material": "amorphous SiO₂/largely crystalline HfO₂ with an oxide layer of Mo, at 10.9×10¹⁴ cations/cm²", "family": "thinner and thicker dipole layers between amorphous silica and largely crystalline hafnia", "design": {"dopant": "Mo", "codopant": null, "share": 50, "cations": 12}, "added_cations_1e14_per_cm2": {"Mo": 10.88}, "method": "Learned potentials made this structure. NEP89 quenched the two films, and PET-MAD relaxed them, and then, with every mass set to 25 u, melted the middle of the stack at 5000 K, held it at 3200 K for 4.5 ps, cooled it to 1400 K in 9 ps and then to 100 K, and relaxed it. r²SCAN at 500 eV (PAW, Γ point, dipole correction) then relaxed it for up to 12 steps, towards 0.12 eV/Å. Atoms tagged 0 stayed where the potentials put them, and those tagged 2 moved as one body. The undoped stacks' and crystalline oxides' values were calculated beforehand in the DFT code, with the same PAW files. A threshold shift is the vacuum step of a blank, which is the same stack with a layer of HfO₂, less this stack's. The blank's layer has as many cations as this one. What HSE06 adds to the blank is taken from a blank with eight. No cell was tested for whether bonds still join the silica to the hafnia.", "check_against_measurements": "At this dose the method failed its check. With La, Al and Y, mean shifts from the blank were 0.37 V off, where predicting no shift gives 0.29, though the three came out in the measured order. From the stack with no layer, which wasn't the check's zero, they were 0.20 V off. The measured values were interpolated or scaled from other doses, and the other elements and quantities are unchecked at this one. No measured shift was compared for Mo.", "limits": "There is no silicon channel, gate metal or fixed charge, and the layer was put at the interface by hand. The potentials have no explicit long-range electrostatics. PET-MAD's energies favour large dipoles more than r²SCAN's do, so it probably exaggerates differences between layers. The slab's free faces can set its gap. The melt's height is fixed by an assumed volume for each oxide, which the added thickness mostly repeats.", "note": "This is one small glass. Its step scatters from glass to glass by 0.6 to 1.2 V, depending on the layer, so only the mean of many is a prediction. A state's shares are as the DFT code divides it among the atoms, and another division would give other shares.", "zero_of_the_shifts": "The blank only adds HfO₂ to HfO₂, which should shift nothing, yet its vacuum step lies 0.41 ± 0.05 V from that of the stack with no layer, for an unknown cause. So the zero of these shifts is unsure by about that much, and those from the blank were mostly more negative than the measured ones.", "threshold_shift_of_all_cells_V": {"mean": -0.455, "standard_error": 0.092, "cells": 126, "mean_from_the_stack_with_no_layer": -0.041}, "r2SCAN": {"vacuum_step_hafnia_less_silica_eV": -2.385, "slab_gap_eV": 1.69, "highest_filled_state_shares": {"O": 0.96, "Si": 0.03, "Hf": 0.0, "Mo": 0.01}, "lowest_empty_state_shares": {"O": 0.38, "Si": 0.01, "Hf": 0.02, "Mo": 0.59}, "threshold_shift_V": 1.287, "largest_force_left_eV_per_angstrom": 0.111, "dopants": {"Mo": {"effective_coordination_number": 4.09, "oxygen_bond_angstrom": 1.794, "share_of_its_oxygens_on_Si": 0.17, "share_of_its_oxygens_on_Hf": 0.45}}, "Si_O_Si_bridges": 43, "oxygens_on_one_Si": 10, "O_O_bonds": 0}, "structure_from_the_learned_potentials": {"cell_angstrom": [10.5, 10.5, 33.0], "elements": "O O Si O Si Si Si O O O O Si O O O O O O O Si O Si O Si O Si Si O O Si O Si O O O O O Si O O Si O Si Si O O Si O O O O Si Si O O O Si O Si O O O O O O O O Si O Si Si O O O O O Hf O O Hf Hf Hf O O Hf O O O O O Hf O O Hf Hf Hf Hf O O O O O Hf O Hf O O O Hf O O O O O O O Hf Hf Hf Hf Hf O Hf Hf O O O O O O Hf O O Hf O O O Hf O O Hf O O O O O O O Mo O O O Mo O O O Mo O Mo O Mo Mo O O O Mo O O O Mo O O O O O O Mo O O O O O Mo Mo O O O O O O Mo O", "tags": "101011100100100101101010100100100100001110111010000001001110011101100010112121111111211222211212121111211221211222221111112121111111211112211111111111111111111111111111111111111111111111111111", "positions_angstrom": [[3.623, 1.344, 9.879], [4.858, 1.587, 7.496], [5.051, 6.981, 9.315], [4.294, 5.002, 6.574], [0.094, 2.419, 11.585], [3.041, 1.118, 11.384], [0.314, 9.579, 20.437], [9.667, 4.363, 5.979], [8.791, 8.791, 8.122], [1.533, 1.713, 11.376], [9.619, 6.216, 7.642], [8.195, 3.984, 6.599], [4.307, 6.09, 10.401], [8.882, 0.385, 5.027], [7.023, 5.058, 6.243], [10.104, 3.194, 10.217], [2.601, 3.229, 5.763], [3.983, 1.748, 12.558], [7.638, 2.425, 10.382], [2.325, 1.642, 5.863], [2.647, 8.056, 19.092], [7.65, 1.052, 5.873], [4.167, 6.58, 12.96], [9.894, 7.629, 8.378], [7.665, 7.628, 11.297], [5.708, 5.776, 6.831], [1.197, 8.036, 6.102], [9.665, 6.454, 12.387], [0.794, 8.129, 7.7], [0.125, 5.529, 6.548], [5.796, 8.334, 9.801], [8.999, 10.402, 8.128], [2.305, 1.253, 7.467], [2.158, 5.146, 11.875], [0.942, 1.291, 5.121], [7.701, 0.554, 7.425], [5.988, 5.991, 8.419], [3.509, 1.893, 8.373], [7.218, 10.3, 11.159], [8.33, 5.132, 10.457], [3.746, 5.541, 11.79], [0.524, 9.231, 5.25], [6.552, 8.795, 11.176], [4.077, 3.186, 13.249], [8.06, 8.261, 14.018], [8.339, 3.732, 8.196], [1.455, 4.499, 13.204], [3.242, 3.494, 8.383], [4.696, 9.592, 6.939], [5.389, 7.23, 6.169], [7.774, 2.646, 5.82], [4.857, 0.524, 6.238], [4.173, 8.086, 6.847], [1.548, 1.118, 14.886], [3.883, 7.493, 8.341], [3.593, 0.827, 5.254], [8.584, 3.655, 9.802], [3.085, 10.075, 11.78], [8.858, 6.583, 10.988], [1.544, 5.079, 7.208], [6.196, 0.616, 5.34], [9.41, 1.345, 11.966], [6.85, 5.713, 13.742], [9.896, 7.277, 9.946], [0.556, 6.672, 5.482], [9.207, 0.42, 9.612], [0.246, 3.52, 12.759], [10.387, 0.167, 5.607], [2.803, 8.039, 5.986], [2.924, 4.26, 6.978], [8.288, 0.978, 10.832], [10.269, 0.291, 7.218], [4.953, 2.759, 24.761], [7.491, 9.736, 23.447], [6.06, 4.453, 26.149], [0.91, 0.24, 19.43], [1.785, 6.199, 27.126], [4.997, 6.161, 24.718], [6.519, 3.233, 19.744], [1.745, 6.15, 23.264], [6.581, 6.567, 21.413], [5.792, 6.362, 17.774], [2.942, 7.951, 23.421], [8.42, 8.082, 25.198], [9.47, 0.95, 26.904], [8.458, 0.931, 25.121], [10.099, 2.356, 23.353], [6.058, 0.952, 26.156], [8.256, 2.7, 27.25], [3.115, 7.951, 27.087], [6.948, 6.205, 25.531], [9.908, 0.866, 16.697], [8.223, 2.548, 14.927], [1.785, 9.696, 27.129], [4.042, 7.916, 25.218], [6.948, 2.701, 25.531], [1.549, 2.783, 23.281], [8.254, 6.195, 27.246], [8.028, 6.193, 23.686], [0.321, 7.599, 23.579], [7.378, 2.558, 23.496], [9.339, 10.167, 20.97], [9.472, 4.451, 26.891], [6.335, 2.002, 16.748], [6.113, 2.599, 21.869], [3.111, 0.948, 27.077], [0.034, 2.692, 26.188], [6.691, 8.942, 20.695], [6.948, 9.702, 25.534], [8.494, 4.241, 25.104], [2.518, 6.207, 25.254], [8.254, 9.696, 27.257], [0.033, 6.198, 26.19], [0.032, 9.696, 26.199], [6.058, 7.952, 26.158], [0.745, 4.446, 27.964], [4.003, 4.464, 25.253], [3.948, 1.005, 25.067], [5.641, 9.812, 22.359], [8.756, 4.262, 23.073], [3.236, 8.074, 16.217], [5.881, 7.753, 22.76], [9.47, 7.951, 26.899], [8.92, 8.063, 23.217], [3.113, 4.452, 27.076], [2.593, 9.63, 25.305], [7.098, 6.559, 19.249], [1.91, 9.516, 16.734], [4.45, 3.703, 21.201], [2.852, 4.401, 23.404], [9.153, 6.919, 19.331], [5.0, 9.706, 24.505], [0.745, 0.951, 27.973], [8.747, 0.918, 22.891], [6.866, 4.646, 22.043], [8.528, 8.896, 18.714], [0.232, 4.773, 22.971], [1.784, 2.698, 27.124], [0.744, 7.945, 27.971], [4.078, 9.304, 21.164], [1.499, 9.485, 23.512], [8.171, 1.219, 19.049], [8.573, 7.179, 21.38], [2.468, 2.74, 25.231], [7.038, 7.715, 16.648], [5.387, 8.8, 12.299], [2.151, 6.516, 21.344], [6.758, 4.994, 16.424], [7.988, 1.829, 16.423], [6.202, 10.098, 18.342], [7.621, 10.378, 16.027], [2.341, 3.798, 19.283], [9.425, 7.268, 14.071], [2.339, 7.713, 11.589], [4.668, 6.359, 15.646], [4.691, 7.995, 17.633], [3.283, 7.767, 20.617], [9.246, 6.024, 15.433], [7.643, 10.087, 19.651], [2.298, 0.902, 23.57], [5.816, 5.141, 14.939], [1.385, 2.048, 19.491], [2.657, 3.626, 13.889], [10.348, 2.715, 19.327], [4.748, 4.682, 18.206], [3.51, 8.412, 12.58], [4.94, 1.211, 22.781], [4.17, 1.852, 19.15], [0.65, 3.966, 16.529], [6.32, 9.334, 16.67], [8.951, 4.863, 19.878], [5.156, 3.454, 14.463], [1.722, 2.21, 21.246], [10.042, 9.954, 23.406], [10.147, 6.202, 17.774], [8.579, 2.69, 21.329], [1.156, 0.647, 16.445], [6.97, 0.75, 21.381], [4.738, 6.699, 20.314], [4.924, 9.511, 15.638], [2.913, 8.536, 14.257], [8.483, 3.268, 17.691], [0.479, 5.606, 16.231], [4.114, 3.534, 19.448], [4.565, 4.174, 12.068], [0.946, 5.568, 14.303], [1.974, 1.778, 17.648], [1.493, 9.389, 21.518], [0.185, 8.3, 14.58], [2.045, 6.507, 16.555], [8.296, 3.253, 19.512], [0.115, 8.131, 19.816]]}, "structure_after_r2SCAN": {"cell_angstrom": [10.5, 10.5, 33.0], "elements": "O O Si O Si Si Si O O O O Si O O O O O O O Si O Si O Si O Si Si O O Si O Si O O O O O Si O O Si O Si Si O O Si O O O O Si Si O O O Si O Si O O O O O O O O Si O Si Si O O O O O Hf O O Hf Hf Hf O O Hf O O O O O Hf O O Hf Hf Hf Hf O O O O O Hf O Hf O O O Hf O O O O O O O Hf Hf Hf Hf Hf O Hf Hf O O O O O O Hf O O Hf O O O Hf O O Hf O O O O O O O Mo O O O Mo O O O Mo O Mo O Mo Mo O O O Mo O O O Mo O O O O O O Mo O O O O O Mo Mo O O O O O O Mo O", "tags": "101011100100100101101010100100100100001110111010000001001110011101100010112121111111211222211212121111211221211222221111112121111111211112211111111111111111111111111111111111111111111111111111", "positions_angstrom": [[3.619, 1.288, 9.862], [4.858, 1.587, 7.496], [5.073, 7.002, 9.309], [4.294, 5.002, 6.574], [0.13, 2.499, 11.58], [3.05, 1.142, 11.373], [0.792, 9.122, 20.799], [9.667, 4.363, 5.979], [8.791, 8.791, 8.122], [1.566, 1.787, 11.362], [9.619, 6.216, 7.642], [8.195, 3.984, 6.599], [4.369, 6.138, 10.455], [8.882, 0.385, 5.027], [7.023, 5.058, 6.243], [10.113, 3.297, 10.242], [2.601, 3.229, 5.763], [4.077, 1.832, 12.438], [7.662, 2.476, 10.397], [2.325, 1.642, 5.863], [3.196, 7.659, 19.627], [7.65, 1.052, 5.873], [4.317, 6.742, 12.976], [9.894, 7.629, 8.378], [7.672, 7.683, 11.387], [5.708, 5.776, 6.831], [1.197, 8.036, 6.102], [9.667, 6.446, 12.423], [0.794, 8.129, 7.7], [0.125, 5.529, 6.548], [5.854, 8.341, 9.784], [8.999, 10.402, 8.128], [2.305, 1.253, 7.467], [2.345, 5.17, 11.974], [0.942, 1.291, 5.121], [7.701, 0.554, 7.425], [5.988, 5.991, 8.419], [3.509, 1.893, 8.373], [7.263, 10.342, 11.154], [8.299, 5.19, 10.467], [3.914, 5.622, 11.891], [0.524, 9.231, 5.25], [6.56, 8.851, 11.168], [4.208, 3.167, 13.294], [8.123, 8.069, 14.259], [8.339, 3.732, 8.196], [1.602, 4.485, 13.258], [3.242, 3.494, 8.383], [4.696, 9.592, 6.939], [5.389, 7.23, 6.169], [7.774, 2.646, 5.82], [4.857, 0.524, 6.238], [4.173, 8.086, 6.847], [2.098, 0.934, 15.306], [3.883, 7.493, 8.341], [3.593, 0.827, 5.254], [8.582, 3.717, 9.803], [3.018, 10.14, 11.923], [8.849, 6.629, 11.023], [1.544, 5.079, 7.208], [6.196, 0.616, 5.34], [9.452, 1.417, 11.952], [7.156, 5.378, 13.891], [9.879, 7.303, 9.961], [0.556, 6.672, 5.482], [9.229, 0.464, 9.599], [0.355, 3.569, 12.782], [10.387, 0.167, 5.607], [2.803, 8.039, 5.986], [2.924, 4.26, 6.978], [8.325, 1.03, 10.821], [10.269, 0.291, 7.218], [5.387, 2.201, 25.217], [7.962, 9.294, 23.887], [6.497, 3.905, 26.573], [1.48, -0.202, 19.858], [2.222, 5.651, 27.549], [5.451, 5.619, 25.114], [7.037, 2.953, 20.078], [2.159, 5.599, 23.677], [7.04, 6.093, 21.758], [6.301, 6.005, 17.99], [3.399, 7.388, 23.798], [8.836, 7.566, 25.627], [9.908, 0.402, 27.327], [8.908, 0.417, 25.557], [10.583, 1.801, 23.761], [6.496, 0.404, 26.58], [8.694, 2.152, 27.674], [3.552, 7.403, 27.511], [7.385, 5.657, 25.954], [10.404, 0.55, 17.044], [8.752, 2.269, 15.282], [2.223, 9.148, 27.553], [4.479, 7.366, 25.639], [7.386, 2.153, 25.955], [2.029, 2.239, 23.709], [8.692, 5.646, 27.67], [8.61, 5.63, 24.188], [0.747, 7.061, 24.02], [7.838, 2.056, 23.908], [9.838, 9.743, 21.328], [9.909, 3.903, 27.314], [6.829, 1.783, 17.056], [6.64, 2.146, 22.231], [3.548, 0.4, 27.5], [0.471, 2.144, 26.611], [7.099, 8.52, 21.046], [7.386, 9.154, 25.958], [8.931, 3.667, 25.552], [2.968, 5.679, 25.681], [8.691, 9.148, 27.68], [0.47, 5.65, 26.614], [0.47, 9.148, 26.622], [6.495, 7.404, 26.581], [1.183, 3.898, 28.387], [4.443, 3.921, 25.674], [4.39, 0.456, 25.537], [6.147, 9.36, 22.774], [9.218, 3.746, 23.52], [3.698, 7.806, 16.348], [6.631, 7.276, 23.226], [9.908, 7.403, 27.323], [9.324, 7.53, 23.632], [3.55, 3.904, 27.499], [3.026, 9.057, 25.731], [7.505, 6.147, 19.557], [2.394, 9.23, 17.054], [4.978, 3.214, 21.566], [3.31, 3.869, 23.833], [9.596, 6.524, 19.648], [5.439, 9.171, 24.906], [1.182, 0.403, 28.396], [9.228, 0.401, 23.304], [7.365, 4.203, 22.473], [8.956, 8.498, 19.098], [0.697, 4.203, 23.404], [2.221, 2.149, 27.547], [1.181, 7.397, 28.394], [4.506, 8.831, 21.779], [1.936, 8.932, 23.932], [8.572, 0.83, 19.45], [9.04, 6.718, 21.754], [2.917, 2.186, 25.663], [7.505, 7.414, 16.968], [5.368, 8.945, 12.255], [2.467, 6.014, 21.754], [7.05, 4.645, 16.581], [8.481, 1.546, 16.767], [6.628, 9.704, 18.717], [8.073, 10.107, 16.418], [2.87, 3.316, 19.746], [9.558, 7.176, 14.153], [2.228, 7.781, 11.983], [4.974, 6.079, 15.641], [5.084, 7.546, 17.843], [3.662, 7.314, 21.196], [9.534, 5.992, 15.613], [8.071, 9.687, 20.03], [2.774, 0.343, 23.999], [6.11, 4.808, 15.071], [1.883, 1.619, 19.938], [2.782, 3.572, 13.941], [10.822, 2.251, 19.844], [5.182, 4.434, 18.626], [3.532, 8.509, 12.748], [5.478, 0.762, 23.132], [4.851, 1.524, 19.353], [0.985, 3.833, 16.543], [6.777, 9.028, 17.012], [9.472, 4.479, 20.225], [5.298, 3.206, 14.544], [2.27, 1.706, 21.686], [10.493, 9.416, 23.803], [10.438, 5.909, 17.975], [9.015, 2.282, 21.727], [1.658, 0.366, 16.817], [7.489, 0.285, 21.763], [5.119, 6.235, 20.999], [5.393, 9.245, 15.975], [3.251, 8.597, 14.528], [9.042, 2.884, 18.088], [0.742, 5.481, 16.338], [4.672, 3.151, 19.799], [4.779, 4.312, 12.302], [1.115, 5.542, 14.376], [2.448, 1.448, 18.093], [1.92, 8.829, 21.927], [0.287, 8.308, 14.46], [2.312, 6.387, 16.628], [8.806, 2.87, 19.916], [0.584, 7.72, 20.079]]}, "run_times": ["melt and quench of 2 cells with the learned potential PET-MAD, 64 runs (192 atoms): 2,609 to 7,186 s each on 4 vCPUs (AMD EPYC, Intel Xeon).", "r²SCAN relaxation, 127 runs (192 atoms): 134 to 1,825 s each on 16 vCPUs (AMD EPYC, Intel Xeon).", "HSE06 single point, 4 runs (192 atoms): 673 to 874 s each on 16 vCPUs (AMD EPYC)."]}